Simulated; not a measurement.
{"formula": "Pd8CuAu3", "space_group": "P1", "property": "orbital make-up of the electronic states", "method": {"name": "r²SCAN, with Löwdin's projections of the states", "program": "our DFT code", "known_error": "In our tests on 61 crystals, our DFT code and VASP agreed within 0.05 eV on a centre and 1 point on a share nine times in ten, but another choice of orbitals often changes a share by 10 to 60% of itself, and typically moves a centre by 0.1 eV, or by 0.3 for an early metal's d and 0.7 for a metal's p."}, "notes": ["Our DFT code projects the states on free atoms' orbitals, made orthogonal by Löwdin's method, and our own script averages over energy, so counts and shares are approximate.", "A shell's centre is the mean energy of the middle 80% of its filled states, over all its element's atoms, and its marks are the means around their 10% and 90% points. Its count includes its share of the bonds, so a formally empty shell has one too.", "Energies are from the Fermi level, and states are counted down to −12 eV. A shell may have gaps between its marks, so its centre is a mean and needn't be a level. Weight in a distant band can pull a mark far out, and the centre too.", "Densities of states are of both spins, and are converged to about 5%, except beside narrow peaks and in dips. Those at the Fermi level are averaged over about 0.1 eV, so beside a steep edge they take in its tail.", "The rest of the states lies in shells that aren't named, such as most elements' outer s, or in no orbital, as between the atoms. Most metals' empty p shells aren't projected on, so their neighbours' counts and shares take in part of that weight.", "These states are calculated without spin–orbit coupling, which would split Au 5d."], "caution": "The crystal's structure or ground state is in some doubt; see the notes after the results.", "values": {"filled_shells": {"Pd 4d": {"electrons_per_atom": 9.3, "centre_eV": -2.27, "lower_mark_eV": -4.6, "upper_mark_eV": -0.4}, "Cu 3d": {"electrons_per_atom": 9.8, "centre_eV": -1.83, "lower_mark_eV": -3.4, "upper_mark_eV": -0.7}, "Au 5d": {"electrons_per_atom": 9.7, "centre_eV": -4.05, "lower_mark_eV": -5.5, "upper_mark_eV": -1.3}}, "states_at_the_fermi_level_per_eV_per_atom": 1.07, "mean_states_per_eV_per_atom_in_ranges_from_the_fermi_level": {"−1.5 to 0 eV": 1.86, "−0.3 to 0 eV": 1.67, "0 to 0.3 eV": 0.64, "0 to 1.5 eV": 0.34}, "shares_at_the_fermi_level_percent": {"Pd 4d": 83, "Au 5d": 7, "Cu 3d": 2, "the rest": 7}, "states_at_the_fermi_level_per_eV_per_atom_of_its_element": {"Pd 4d": 1.34, "Cu 3d": 0.3, "Au 5d": 0.31}}, "structure": {"cell": {"a": 4.832, "b": 6.256, "c": 6.83, "alpha": 68.2, "beta": 89.98, "gamma": 74.78}, "sites": [["Pd", "1a", 0, 0, 0], ["Pd", "1a", 0.0723, 0.2551, 0.5771], ["Pd", "1a", 0.167, 0.4976, 0.1688], ["Pd", "1a", 0.2451, 0.7521, 0.7504], ["Pd", "1a", 0.3233, 0.0116, 0.3277], ["Pd", "1a", 0.4171, 0.2502, 0.9213], ["Pd", "1a", 0.4935, 0.505, 0.4955], ["Pd", "1a", 0.5782, 0.7478, 0.0859], ["Cu", "1a", 0.7433, 0.2563, 0.2486], ["Au", "1a", 0.6563, 0.0104, 0.6623], ["Au", "1a", 0.8303, 0.4945, 0.842], ["Au", "1a", 0.9099, 0.7608, 0.4103]], "relaxed_in": "r²SCAN", "starting_structure": "a calculated one from the Alexandria database"}, "ground_state": {"method": "r²SCAN", "program": "our DFT code", "energy_above_hull_meV_per_atom": 18, "magnetic_order": "ferromagnetic", "kind_of_order_is_decided_in_this_method": false}, "notes_on_the_results": {"notes": ["Within 1.5 eV of the Fermi level the density of states, per eV and atom and averaged over about 0.1 eV, is highest (2.16) at −0.35 eV. Within 1.5 eV of the Fermi level it is lowest (0.25) at +0.65 eV.", "The remaining notes are on the crystal's structure and ground state.", "The magnetic order is undecided, since the lowest states are too close to rank with confidence. DFT often gives a metal weak moments that the real one lacks, so this one's may not be real."]}, "run_times": {"this_property": ["Our DFT code, r²SCAN single point with density of states (12 atoms, 336 k-points, 1,848-point k-mesh for the density of states, spin-polarised): 6.8 min on 16 vCPUs (AMD EPYC)."]}}